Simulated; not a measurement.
{"series": "Loss of NiPr2 from Hf(NiPr2)Z3 as a radical, in the gas", "what_changes": "the ligand Z, which stays", "about": "These values are gathered from the members' own records, and the series may have further members that aren't given here. A pair of members is compared in the methods that have both. The methods disagree on it if two put it in opposite orders, each by more than any stated margin, and it's otherwise too close to tell if one is within that margin. Signs are counted likewise. A percentage is null where the mean size is within the margin. Agreement between methods doesn't show that they're right.", "quantities": [{"quantity": "the reaction's enthalpy at 298 K, in kJ/mol", "methods_and_checks": ["Single points, in Gaussian bases, on PBE0-D3(BJ) structures, with shared vibrational and spin–orbit terms. CCSD(T) is in a triple-zeta basis, with MP2's correction to quadruple zeta. A member may never have been made. The check that follows covers only the members that are marked as within it. On 30 measured transition metals' bond enthalpies (nearly all to F, Cl or methyl, and none of them to Zr or Hf), ωB97M-V is off by a mean of 18 kJ/mol (4.8%), and passes the marks that were set beforehand."], "members": [{"member": "HfCl3(NiPr2) (Z = Cl)", "ωB97M-V": 407.3, "PBE0-D3(BJ)": 395.4, "r²SCAN-D4": 385.0, "ωB97M(2)": 419.0, "CCSD(T)": 417.7}, {"member": "Hf(NMe2)3(NiPr2) (Z = NMe2, dimethylamido)", "ωB97M-V": 399.7, "PBE0-D3(BJ)": 376.2, "r²SCAN-D4": 361.9, "ωB97M(2)": 402.7}, {"member": "Hf(NiPr2)4 (Z = NiPr2, diisopropylamido)", "note": "Without the double hybrid the functionals' values of the reaction energy still span 47 kJ/mol, and no CCSD(T) decides between them.", "ωB97M-V": 370.2, "PBE0-D3(BJ)": 342.4, "r²SCAN-D4": 323.0, "ωB97M(2)": 370.1}, {"member": "Hf(NiPr2)(OMe)3 (Z = OMe, methoxo)", "ωB97M-V": 378.1, "PBE0-D3(BJ)": 357.7, "r²SCAN-D4": 346.8, "ωB97M(2)": 380.5, "CCSD(T)": 381.2}], "agreement": {"margin": 4.0, "all methods": {"on_each_member's_sign": {"agree": 4, "disagree": 0}, "on_each_pair's_order": {"agree": 6, "disagree": 0}}, "PBE0-D3(BJ) against ωB97M-V": {"on_each_member's_sign": {"agree": 4, "disagree": 0}, "on_each_pair's_order": {"agree": 6, "disagree": 0}, "mean_difference": -20.9, "mean_absolute_difference_as_percent_of_the_mean_size": 5.4, "mean_absolute_difference_in_changes_between_members_as_percent_of_their_mean_size": 38.2}, "r²SCAN-D4 against ωB97M-V": {"on_each_member's_sign": {"agree": 4, "disagree": 0}, "on_each_pair's_order": {"agree": 6, "disagree": 0}, "mean_difference": -34.7, "mean_absolute_difference_as_percent_of_the_mean_size": 8.9, "mean_absolute_difference_in_changes_between_members_as_percent_of_their_mean_size": 61.1}, "ωB97M(2) against ωB97M-V": {"on_each_member's_sign": {"agree": 4, "disagree": 0}, "on_each_pair's_order": {"agree": 6, "disagree": 0}, "mean_difference": 4.25, "mean_absolute_difference_as_percent_of_the_mean_size": 1.1, "mean_absolute_difference_in_changes_between_members_as_percent_of_their_mean_size": 27.1}, "CCSD(T) against ωB97M-V": {"on_each_member's_sign": {"agree": 2, "disagree": 0}, "on_each_pair's_order": {"agree": 1, "disagree": 0}, "mean_difference": 6.75, "mean_absolute_difference_as_percent_of_the_mean_size": 1.7, "mean_absolute_difference_in_changes_between_members_as_percent_of_their_mean_size": 25.0}}}, {"quantity": "the length of the bond that breaks, in Å", "methods_and_checks": ["Relaxed in PBE0-D3(BJ), in the DFT code. On 33 measured gas-phase bond lengths, PBE0-D3(BJ) is off by a mean of 0.009 Å (0.5%), and passes the marks that were set beforehand."], "members": [{"member": "HfCl3(NiPr2) (Z = Cl)", "PBE0-D3(BJ)": 1.965}, {"member": "Hf(NMe2)3(NiPr2) (Z = NMe2, dimethylamido)", "PBE0-D3(BJ)": 2.035}, {"member": "Hf(NiPr2)4 (Z = NiPr2, diisopropylamido)", "PBE0-D3(BJ)": 2.074}, {"member": "Hf(NiPr2)(OMe)3 (Z = OMe, methoxo)", "PBE0-D3(BJ)": 2.052}]}]}